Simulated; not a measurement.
{"formula": "Rb2BaCr2O8", "space_group": "R-3m", "property": "point defect", "of": {"defect": "O vacancy", "site_is_one_of": [["O", "6c", 0, 0, 0.3295], ["O", "18h", 0.1548, 0.8452, 0.5731]]}, "method": {"name": "DD-RSH-CAM supercell at one k-point, with the atoms held where r²SCAN left them after a search in PBEsol, and corrected for its size", "program": "VASP 6.6.1, with our DFT code for the band gap and the permittivities, and pydefect 0.10.1 for the correction", "known_error": "Seven anion vacancies' levels were 0.2 eV from measured ones on average."}, "notes": ["Charges from +2 to 0 were calculated, in a supercell of 52 atoms whose images lie 10.0 Å apart. There, at one mean-value k-point, away from Γ, VASP relaxed seven defect structures with PBEsol, and then, with r²SCAN, the best at each charge that the defect held. A relaxation stops, often at its first step in the second functional, once it is predicted to gain under 4 meV more in the first or 8 meV in the second, and that gain is counted. One that runs out of steps may have up to 50 meV left. The size correction (after Kumagai and Oba) uses a static permittivity taken as 6 to 42 by axis. In our DFT code's perturbation theory with r²SCAN a polar vibration is too near zero in frequency to fix the permittivity, and that vibration is taken as real and very soft.", "VASP then ran DD-RSH-CAM on three of the defect's structures and on the perfect cell, with the atoms held. Those are the states that were stable in r²SCAN or might become so, and the hybrid hasn't tested any other charge. The valence-band top is the perfect cell's highest level, moved by r²SCAN's step from its k-point to the true top, and the gap of 6.7 eV is DD-RSH-CAM's by our DFT code. DD-RSH-CAM's share of exact exchange falls from 100% at short range to 33% at long range, which is the inverse of the crystal's electronic permittivity, and is half way between at 0.3 Å. Where a band edge is made of d levels whose shell isn't full, DD-RSH-CAM's gap can be far too wide: by 1 to 3 eV in the monoxides from MnO to NiO (Liu et al., 2020, J. Phys.: Condens. Matter 32, 015502). In our tests it is 0.7 eV too wide in TiO₂, whose shell is empty, and in LiCoO₂, whose cobalt has no moment, it is 6.5 eV where HSE06 gives 4.2.", "Only the nearest neighbours are listed, so longer bonds may be left out.", "The remaining notes are on the crystal's structure and ground state.", "In a chromate or an alkali metal's vanadate, the gap in r²SCAN can be too wide, as four were by 15 to 23% in our tests."], "caution": "Some of these results are doubtful; see the notes after them.", "structure": {"cell": {"a": 5.788, "c": 22.318}, "sites": [["Rb", "6c", 0, 0, 0.2007], ["Ba", "3a", 0, 0, 0], ["Cr", "6c", 0, 0, 0.4027], ["O", "6c", 0, 0, 0.3295], ["O", "18h", 0.1548, 0.8452, 0.5731]], "relaxed_in": "r²SCAN", "starting_structure": "a calculated one from the Materials Cloud three-dimensional crystals database, as copied in the data set Massive Atomic Diversity"}, "values": {"host_band_gap_eV": 6.74, "stable_charges": [2, 1, 0], "further_charges_may_be_stable": true, "transition_levels": [{"charges": "+2/+1", "above_valence_band_eV": 3.26, "below_conduction_band_eV": 3.48}, {"charges": "+1/0", "above_valence_band_eV": 4.19, "below_conduction_band_eV": 2.55}]}, "ground_state": {"method": "r²SCAN", "program": "our DFT code", "energy_above_hull_meV_per_atom": 0, "magnetic_order": "none"}, "notes_on_the_results": {"notes": ["As the Fermi level rises through the gap, the defect's charge goes from +2 to +1, then 0. (+2/+1) lies 3.26 eV above the valence-band top and 3.48 eV below the conduction-band bottom. (+1/0) lies 4.19 eV above the valence-band top and 2.55 eV below the conduction-band bottom. No negative state was found to be stable in the gap.", "Counting from the valence-band top, the study from r²SCAN's energies, in HSE06's gap of 4.5 eV, has (+2/+1) at 2.79 eV; (+1/0) at 3.58 eV. That puts (+2/+1) 1.68 eV and (+1/0) 0.89 eV below HSE06's conduction-band bottom.", "At a charge of +2, one O atom nearby moves 1.7 Å, to lie between two empty sites, and then has 2 Cr at 1.77 Å, while 2 other O atoms move 1.5 to 1.6 Å. At a charge of +1, with one unpaired electron and 70% of the atoms' spin on one Cr, one O atom nearby moves 1.8 Å, to lie between two empty sites, and then has 2 Cr at 1.77 Å, while 2 other O atoms move 1.4 to 1.6 Å. At a charge of 0, its nearest Cr (at first 1.63 Å away) moves about 0.05 Å outwards.", "At a charge of +1, DD-RSH-CAM leaves a force of 2.7 eV/Å, net of any in the perfect cell, on an atom, so that state might gain up to some tenths of an eV by relaxing.", "It didn't settle on every site, so a lower one may have been missed. No run was made at a negative charge, since the search stops where PBEsol shows no level of the defect's own for more electrons, so such a state isn't ruled out."]}, "run_times": {"this_property": ["Our DFT code, r²SCAN DFPT permittivity and Born charges with their ground state (13 atoms, 49 k-points, further k-points of its own for the field's response): 9 s on 16 vCPUs (AMD EPYC).", "Our DFT code, RPA@r²SCAN dielectric matrix at one q-point with its ground state (13 atoms, 4 k-points, 900 empty bands, 150 eV screening cutoff): 9 s on 16 vCPUs (AMD EPYC).", "Our DFT code, DD-RSH-CAM single point (13 atoms, 25 k-points): 28 s on 16 vCPUs (AMD EPYC).", "Our DFT code, DD-RSH-CAM's screened stand-in single point with band energies (13 atoms, 25 k-points, bands at 3 k-points): 41 s on 16 vCPUs (AMD EPYC).", "Our DFT code, r²SCAN single point (13 atoms, 49 k-points): 7 s on 4 vCPUs (AMD EPYC).", "Our DFT code, HSE06 single point with band energies (13 atoms, 25 k-points, bands at 3 k-points): 34 s on 16 vCPUs (AMD EPYC).", "Our DFT code, r²SCAN single point with band energies (13 atoms, 108 k-points, bands at 4 k-points): 9 s on 4 vCPUs (AMD EPYC).", "Our DFT code, r²SCAN DFPT Γ-point phonons, permittivity and Born charges with their ground state (13 atoms, 49 k-points, further k-points of its own for the field's response): 21 s on 16 vCPUs (AMD EPYC).", "pydefect, finite-size charge corrections, 9 runs: 2 to 4 s each on 4 vCPUs (Intel Xeon), summing to 23 s.", "Its runs, timed or not, include those on the perfect crystal, and the semilocal search for the defect's structures."]}}